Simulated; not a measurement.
{"formula": "NaVO3", "space_group": "C2/c", "property": "the cohesive energy", "method": {"name": "diffusion Monte Carlo on cohesion, starting from the crystal as relaxed in r²SCAN", "program": "QMCPACK 4.4.0; Quantum ESPRESSO 7.5", "as_run": ["QMCPACK calculated the energy by diffusion Monte Carlo, with the nodes of LDA's orbitals, for the structure that r²SCAN relaxed, and moved no atom."], "by_quantity": ["cohesive energy: diffusion Monte Carlo"], "in_general": "Fixed-node diffusion Monte Carlo on LDA's orbitals with ccECP pseudopotentials, extrapolated from two supercells and two time steps, without vibrations or spin–orbit coupling. In our tests this set-up missed twelve simple crystals' measurements without zero-point energy (Goldzak et al., 2022) by 0.05 eV per atom on average and 0.12 at most. r²SCAN's average was 0.06. This set-up missed some compounds of Ti or later groups' metals by up to 0.8. Quantum ESPRESSO gives the crystal's orbitals and size corrections, and QMCPACK its energy. The free atoms are QMCPACK's on PySCF's orbitals, or PySCF's alone for H, Li, Be, Na and Mg. Our own scripts extrapolate the energies.", "caveats": ["In our tests, compounds of V, Cr and Fe were bound too weakly, by up to 2.4 eV for each such atom, so the cohesive energy of NaVO₃ may be up to 0.48 eV per atom too low, beyond its error.", "The error is that of the walks' statistics and of the extrapolation from two supercells to an endless crystal, with an allowance for the fixed nodes and the pseudopotentials. That allowance, 0.06 eV per atom, mostly cancels between two forms of one formula. But a run scatters by about 0.02, or about its statistical error where that is larger, and such scatter doesn't cancel.", "It was published in Cc, but has C2/c within 0.1 Å."]}, "notes": ["QMCPACK calculated the energy by diffusion Monte Carlo, with the nodes of LDA's orbitals, for the structure that r²SCAN relaxed, and moved no atom.", "The error is that of the walks' statistics and of the extrapolation from two supercells to an endless crystal, with an allowance for the fixed nodes and the pseudopotentials. That allowance, 0.06 eV per atom, mostly cancels between two forms of one formula. But a run scatters by about 0.02, or about its statistical error where that is larger, and such scatter doesn't cancel. The statistical error is a chosen aim, which longer walks would lower."], "caution": "Some of these results are doubtful; see the notes after them.", "structure": {"cell": {"a": 10.615, "b": 9.424, "c": 5.877, "beta": 109.62}, "sites": [["Na", "4e", 0, 0.088, 0.25], ["Na", "4e", 0, 0.7159, 0.25], ["V", "8f", 0.2078, 0.4102, 0.2327], ["O", "8f", 0.1276, 0.1001, 0.6662], ["O", "8f", 0.1434, 0.2513, 0.1738], ["O", "8f", 0.1476, 0.4967, 0.4498]], "relaxed_in": "r²SCAN", "starting_structure": "a measured one from the Crystallography Open Database"}, "values": {"cohesive_energy_by_diffusion_Monte_Carlo_in_eV_per_atom": 5.12, "correction_by_diffusion_Monte_Carlo_to_the_cohesive_energy_in_eV_per_atom": null}, "notes_on_the_results": {"notes": ["Cohesive energy by diffusion Monte Carlo: 5.12 ± 0.09 eV per atom, from free atoms with the same pseudopotentials, without zero-point motion.", "r²SCAN itself gives 5.36 eV per atom. The difference, −0.24, doesn't count as a correction, since this set-up may have a larger error for such a compound.", "The walks were in supercells of 20 and 60 atoms at a time step of 0.025 Ha⁻¹, and in the smaller at 0.05 too. Their cohesive energies were first corrected in LDA, by +0.007 and +0.000 eV per atom for their k-points, and by −0.304 and −0.101 for their size, after Kwee, Zhang and Krakauer (2008). The extrapolation to an endless crystal then changes the larger's by +0.026, and that to no time step by −0.037. The walks' statistics alone give an error of 0.046. In our tests, compounds of V, Cr and Fe were bound too weakly, by up to 2.4 eV for each such atom, so the cohesive energy of NaVO₃ may be up to 0.48 eV per atom too low, beyond its error."], "on_the_method": {"uncertainty_of_the_calculation": {"cohesive energy": "0.09 eV per atom"}}}, "run_times": {"this_calculation": ["Quantum ESPRESSO, LDA ground states without and with the KZK finite-size correction (20 atoms, 4×4×4 k-mesh, 660 Ry cutoff): 56 min on 32 vCPUs (AMD EPYC)."]}}